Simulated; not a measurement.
{"material": "Cmcm Fe₃Al₂Si₄(010) on R-3m Bi₃Se₄(0001)", "family": "joints between two conductors", "design": {"substrate": "Bi3Se4", "film": "Fe3Al2Si4", "fit": 1}, "method": "One abrupt interface between two stoichiometric slabs in vacuum, at 0 K, with the film strained to the substrate. Indices are on the axes of each space group's standard setting. Each crystal was relaxed beforehand in r²SCAN+rVV10 in VASP. The learned potential PET-MAD ranked its faces and endings, and with D3 chose the arrangement, and but for magnetic metals and some other magnets set the film's thinning and inner displacements and each slab's far face, which DFT holds as they are. r²SCAN+rVV10 in our DFT code (PAW, 480 eV, dipole correction) relaxed up to 6 Å on each side of the interface, and the same atoms of each slab alone, for up to three pairs of endings. The values are those of the pair with the highest work of separation less the cost of its two cuts, which is the potential's less what the bare slabs gain in DFT.", "check_against_measurements": {"summary": "The works were compared with published values for 30 pairs. The 6 pairs of solid elements, whose values rest on estimated surface energies, were 0.27 J/m² off (root mean square), but the 24 of a metal on a carbide, nitride or boride, mostly measured as liquid drops and then raised by 28% (the median by which the solid metals' calculated surface energies exceed their liquids' measured surface tensions), were 1.3 J/m² too high on average, and their differences hardly beat predicting none (1.15 against 1.26 J/m²). The work functions of 41 faces, nearly all of elements, were 0.31 eV off, and 0.11 eV too low on average. Works between other compounds, and the distance, are unchecked. About a fifth of the library was added after this comparison: most of its magnets, ordered alloys and semimetals, every crystal of over 24 atoms, and those with Pr, Nd or a noble gas.", "properties": {"work of separation": {"bar": "missed, with an error in a change of 1.18 J/m², against a bar of 0.45 and 1.44 for predicting no change", "least_change_taken_as_resolved": "1.45 J/m²"}, "contact potential": {"bar": "missed, with an error in a change of 0.41 eV, against a bar of 0.30 and 0.82 for predicting no change", "least_change_taken_as_resolved": "0.45 eV"}}}, "warnings": ["Nothing tests how far the two crystals would react in time, or whether this interface could be grown. Other faces, endings or oxygen contents can give very different values."], "caution": "Some of these results are doubtful; see the notes after them.", "substrate": {"formula": "Bi3Se4", "space_group": "R-3m", "lattice_lengths_A": [4.327, 4.327, 37.874], "face": "(0001)", "cells_in_the_ending": 1, "outer_planes_before_relaxing": "Se, Bi at 1.4 Å", "on_the_relaxed_bare_face": "each element's outermost atom lies at a depth of 0.0 Å for Se and 1.6 Å for Bi", "bare_work_function_eV": 5.08}, "film": {"formula": "Fe3Al2Si4", "space_group": "Cmcm", "lattice_lengths_A": [3.621, 12.104, 9.961], "face": "(010)", "cells_in_the_ending": 1, "outer_planes_before_relaxing": "Al₂, Fe₃ at 1.1 Å, Si₂ at 1.5 Å, Si₂ at 2.3 Å", "on_the_relaxed_bare_face": "each element's outermost atom lies at a depth of 0.0 Å for Al, 1.0 Å for Fe and 1.3 Å for Si", "note": "The lattice lengths are the unstrained crystal's, and the bare levels the strained film's.", "bare_work_function_eV": 3.96}, "fit": "4 cells of Fe₃Al₂Si₄(010) on 9 of Bi₃Se₄(0001), with [100] along [10-10], in 145.9 Å² and 207 atoms; the film is strained by +3.5% and −2.3% in the plane and −0.8% along its normal", "values": {"work_of_separation_J_per_m2": 1.93, "shortest_distance_across_A": 2.29, "contact_potential_eV": -1.12}, "standard_errors": {}, "definitions": {"work_of_separation_J_per_m2": "The energy to part the interface into two relaxed slabs, with the film still strained.", "shortest_distance_across_A": "The shortest distance between an atom of the substrate and one of the film.", "contact_potential_eV": "The film's work function less the substrate's, on the bare faces that join."}, "search": ["the learned potential PET-MAD, with D3's dispersion, relaxed 30 placings of 3 pairs of endings, and has a work of separation of 2.00 J/m² for this one", "Bi₃Se₄ ends, before relaxing and in one cell of its face, in Se, Bi at 1.4 Å", "Fe₃Al₂Si₄ ends, before relaxing and in one cell of its face, in Al₂, Fe₃ at 1.1 Å, Si₂ at 1.5 Å, Si₂ at 2.3 Å"], "other_endings": ["in the same DFT with Fe₃Al₂Si₄ ending in Al₂Si, Fe₃ at 1.2 Å, Si₂ at 1.6 Å, Si₂ at 2.5 Å, which ranks 0.54 J/m² behind: contact potential −1.05 eV and work of separation 1.26 J/m², with a bare work function of 4.03 eV for Fe₃Al₂Si₄ and Al–Se nearest across (its joined cell's furthest atom, of Se, moved 2.04 Å; less sure, for a rearranged joined cell, a rearranged bare slab and the start of a reaction or of mixing)", "in the same DFT with Fe₃Al₂Si₄ ending in Si, Al₂Si at 1.2 Å, Fe₃ at 2.4 Å, Si₂ at 2.7 Å, which ranks 0.76 J/m² behind: contact potential +0.14 eV and work of separation 1.12 J/m², with a bare work function of 5.21 eV for Fe₃Al₂Si₄ and Si–Se nearest across (its joined cell's furthest atom, of Bi, moved 3.19 Å; less sure, for a rearranged joined cell, a rearranged bare slab and the start of a reaction or of mixing)"], "bonding": "shortest distance across 2.29 Å (Fe–Se, the film's atom first); contacts within 1.17 times their covalent radii and 0.7 Å of both atoms' shortest: Fe–Se 6.2 per nm² at 2.29–2.39 Å, Al–Se 4.1 per nm² at 2.41–2.56 Å, Al–Bi 2.7 per nm² at 2.77–2.81 Å", "structure": {"cell_A": [[0.0, 7.495, 0.0], [-19.472, -3.747, 0.0], [0.0, 0.0, 38.4]], "symbols": "Se Bi Se Bi Se Bi Se Se Bi Se Bi Se Bi Se Se Bi Se Bi Se Bi Se Se Bi Se Bi Se Bi Se Se Bi Se Bi Se Bi Se Se Bi Se Bi Se Bi Se Se Bi Se Bi Se Bi Se Se Bi Se Bi Se Bi Se Se Bi Se Bi Se Bi Se Si Si Al Al Fe Fe Fe Si Si Si Si Si Si Fe Fe Fe Al Al Si Si Al Al Fe Fe Fe Si Si Si Si Si Si Fe Fe Fe Al Al Si Si Al Al Fe Fe Fe Si Si Si Si Si Si Fe Fe Fe Al Al Si Si Al Al Fe Fe Fe Si Si Si Si Si Si Fe Fe Fe Al Al Si Si Al Al Fe Fe Fe Si Si Si Si Si Si Fe Fe Fe Al Al Si Si Al Al Fe Fe Fe Si Si Si Si Si Si Fe Fe Fe Al Al Si Si Al Al Fe Fe Fe Si Si Si Si Si Si Fe Fe Fe Al Al Si Si Al Al Fe Fe Fe Si Si Si Si Si Si Fe Fe Fe Al Al", "substrate_atoms": 63, "positions_from_the_learned_potential_A": [[-15.15, 3.75, 7.17], [-17.31, 2.5, 8.56], [-15.15, 1.25, 10.55], [-17.31, -0.0, 12.18], [-17.29, 2.46, 13.68], [-15.15, 0.93, 15.55], [-17.22, -0.23, 16.94], [-10.82, 3.75, 7.17], [-12.98, 2.5, 8.56], [-10.82, 1.25, 10.55], [-12.98, -0.0, 12.18], [-13.0, 2.46, 13.68], [-10.19, 2.31, 16.87], [-13.07, -0.22, 16.94], [-12.98, 0.0, 7.17], [-15.14, -1.25, 8.56], [-12.98, -2.5, 10.55], [-15.14, 3.75, 12.18], [-15.14, -1.19, 13.71], [-13.6, 4.6, 16.73], [-15.15, 2.19, 18.32], [-6.49, 3.75, 7.17], [-8.65, 2.5, 8.56], [-6.49, 1.25, 10.55], [-8.65, -0.0, 12.18], [-8.68, 2.53, 13.62], [-7.32, 1.19, 16.68], [-10.27, 0.37, 18.74], [-8.66, 0.0, 7.17], [-10.82, -1.25, 8.56], [-8.65, 5.0, 10.55], [-10.82, 3.75, 12.18], [-10.83, -1.23, 13.68], [-8.58, 5.82, 16.18], [-10.14, 4.43, 18.66], [-2.17, 3.75, 7.17], [-4.33, 2.5, 8.56], [-2.16, 1.25, 10.55], [-4.33, -0.0, 12.18], [-4.2, 2.44, 13.76], [-2.23, 2.08, 16.18], [-4.2, 0.49, 17.06], [-4.33, 0.0, 7.17], [-6.49, -1.25, 8.56], [-4.33, 5.0, 10.55], [-6.49, 3.75, 12.18], [-6.62, 6.18, 13.76], [-3.49, 4.93, 16.68], [-6.61, 4.23, 17.07], [-17.31, 0.0, 7.17], [-19.47, -1.25, 8.56], [-17.31, -2.5, 10.55], [0.0, 0.0, 12.18], [-19.45, -1.23, 13.67], [-16.67, -2.9, 16.73], [-0.67, 0.68, 18.66], [-0.0, 0.0, 7.17], [-2.16, 6.25, 8.56], [-0.0, 5.0, 10.55], [-2.16, 3.75, 12.18], [-2.14, 6.28, 13.62], [-0.62, 6.06, 16.87], [-0.54, 4.12, 18.74], [-0.53, 6.23, 31.23], [-15.13, 2.48, 30.1], [-1.96, 4.36, 30.11], [-18.57, 0.61, 30.12], [-0.53, 6.23, 28.94], [-16.33, 0.61, 28.91], [-13.94, 0.61, 28.9], [-17.68, 2.48, 28.62], [-2.86, 6.23, 28.61], [-15.14, -1.26, 27.79], [-0.54, 4.36, 27.67], [-17.47, 0.62, 26.92], [-12.8, 0.6, 26.91], [-18.8, 2.49, 26.55], [-1.74, 6.23, 26.55], [-15.14, 0.61, 26.51], [-13.76, 2.46, 25.48], [-16.52, 2.5, 25.49], [-0.53, 4.36, 25.3], [-15.13, 0.61, 24.22], [-1.89, 2.48, 24.05], [-18.64, -1.26, 24.05], [-0.53, 4.36, 23.01], [-16.35, -1.26, 23.01], [-13.93, -1.27, 23.01], [-17.65, 0.63, 22.67], [-2.88, 4.36, 22.67], [-15.14, 0.65, 21.84], [-0.54, 6.23, 21.5], [-17.47, 2.47, 20.88], [-12.81, 2.47, 20.88], [-18.79, 0.6, 20.67], [-1.72, 4.35, 20.69], [-15.14, -1.23, 20.64], [-13.69, 0.37, 19.34], [-16.6, 0.37, 19.33], [-10.27, 2.48, 31.23], [-5.4, 2.48, 30.1], [-11.7, 0.61, 30.11], [-8.83, 0.61, 30.12], [-10.27, 2.49, 28.94], [-6.59, 0.61, 28.91], [-4.21, 0.61, 28.9], [-7.94, 2.48, 28.62], [-12.6, 2.48, 28.61], [-5.4, 6.23, 27.79], [-10.27, 0.61, 27.67], [-7.74, 0.62, 26.92], [-3.07, 0.6, 26.91], [-9.06, 2.49, 26.55], [-11.48, 2.48, 26.55], [-5.4, 0.61, 26.51], [-4.03, 2.46, 25.48], [-6.78, 2.5, 25.49], [-10.27, 0.61, 25.3], [-5.39, 0.61, 24.24], [-11.63, -1.26, 24.05], [-8.91, -1.26, 24.05], [-10.28, 0.62, 23.01], [-6.61, -1.25, 23.01], [-4.2, 6.23, 23.01], [-7.92, 0.62, 22.67], [-12.62, 0.62, 22.67], [-5.42, 0.63, 21.88], [-10.27, 2.48, 21.5], [-7.71, 2.48, 20.91], [-3.1, 2.49, 20.91], [-9.08, 0.6, 20.7], [-11.49, 0.6, 20.66], [-5.41, 6.25, 20.63], [-4.06, 0.62, 19.46], [-6.84, 0.64, 19.41], [-0.53, 2.48, 31.23], [-15.13, -1.26, 30.1], [-1.96, 0.61, 30.11], [-18.57, -3.14, 30.12], [-0.53, 2.49, 28.94], [-16.33, -3.14, 28.91], [-13.94, 4.36, 28.9], [-17.68, -1.26, 28.62], [-2.86, 2.48, 28.61], [-15.14, 2.48, 27.79], [-0.54, 0.61, 27.67], [-17.47, -3.13, 26.92], [-12.8, 4.35, 26.91], [-18.8, -1.26, 26.55], [-1.74, 2.48, 26.55], [-15.14, 4.36, 26.51], [-13.76, -1.28, 25.48], [-16.52, -1.25, 25.49], [-0.53, 0.61, 25.3], [-15.13, 4.35, 24.25], [-1.89, 6.24, 24.05], [-18.65, 2.49, 24.05], [-0.54, 0.6, 23.0], [-16.34, 2.5, 22.99], [-13.94, 2.49, 22.99], [-17.68, -3.15, 22.65], [-2.89, 0.61, 22.66], [-15.14, 4.4, 21.9], [-0.56, 2.47, 21.55], [-17.49, -1.27, 20.99], [-12.79, -1.27, 20.99], [-18.83, -3.13, 20.65], [-1.76, 0.6, 20.67], [-15.14, 2.58, 20.63], [-13.72, 4.47, 19.49], [-16.55, -3.03, 19.49], [-10.27, -1.27, 31.23], [-5.4, 6.23, 30.1], [-11.7, 4.36, 30.11], [-8.83, 4.36, 30.12], [-10.27, -1.26, 28.94], [-6.59, 4.35, 28.91], [-4.21, 4.36, 28.9], [-7.94, -1.26, 28.62], [-12.6, -1.26, 28.61], [-5.4, 2.48, 27.79], [-10.27, 4.36, 27.67], [-7.74, 4.36, 26.92], [-3.07, 4.35, 26.91], [-9.06, -1.26, 26.55], [-11.48, -1.27, 26.55], [-5.4, 4.36, 26.51], [-4.03, 6.21, 25.48], [-6.78, -1.25, 25.49], [-10.27, 4.36, 25.3], [-5.4, 4.36, 24.24], [-11.63, 2.49, 24.05], [-8.91, 2.49, 24.05], [-10.26, 4.35, 23.0], [-6.6, 2.49, 23.01], [-4.2, 2.49, 23.01], [-7.92, 4.36, 22.66], [-12.6, 4.34, 22.64], [-5.39, 4.37, 21.88], [-10.25, -1.27, 21.54], [-7.71, -1.26, 20.91], [-3.09, 6.23, 20.91], [-9.05, 4.35, 20.67], [-11.45, 4.36, 20.64], [-5.4, 2.51, 20.63], [-3.96, 4.38, 19.41], [-6.74, 4.36, 19.47]], "relaxed_positions_A": [[-15.15, 3.75, 7.17], [-17.31, 2.5, 8.56], [-15.15, 1.25, 10.55], [-17.31, 0.0, 12.18], [-17.3, 2.45, 13.7], [-15.14, 0.9, 15.57], [-17.25, -0.28, 16.9], [-10.82, 3.75, 7.17], [-12.98, 2.5, 8.56], [-10.82, 1.25, 10.55], [-12.98, 0.0, 12.18], [-13.0, 2.45, 13.7], [-10.21, 2.29, 16.88], [-13.04, -0.28, 16.91], [-12.98, 0.0, 7.17], [-15.14, -1.25, 8.56], [-12.98, -2.5, 10.55], [-15.14, 3.75, 12.18], [-15.15, -1.19, 13.75], [-13.59, 4.54, 16.71], [-15.15, 2.16, 18.31], [-6.49, 3.75, 7.17], [-8.65, 2.5, 8.56], [-6.49, 1.25, 10.55], [-8.65, 0.0, 12.18], [-8.66, 2.54, 13.65], [-7.31, 1.18, 16.69], [-10.28, 0.34, 18.73], [-8.66, 0.0, 7.17], [-10.82, -1.25, 8.56], [-8.65, 5.0, 10.55], [-10.82, 3.75, 12.18], [-10.84, -1.23, 13.7], [-8.5, 5.84, 16.08], [-10.14, 4.42, 18.64], [-2.17, 3.75, 7.17], [-4.33, 2.5, 8.56], [-2.16, 1.25, 10.55], [-4.33, 0.0, 12.18], [-4.2, 2.42, 13.78], [-2.31, 2.09, 16.07], [-4.2, 0.46, 17.06], [-4.33, 0.0, 7.17], [-6.49, -1.25, 8.56], [-4.33, 5.0, 10.55], [-6.49, 3.75, 12.18], [-6.62, 6.17, 13.78], [-3.5, 4.92, 16.7], [-6.61, 4.21, 17.06], [-17.31, 0.0, 7.17], [-19.47, -1.25, 8.56], [-17.31, -2.5, 10.55], [0.0, 0.0, 12.18], [-19.45, -1.23, 13.69], [-16.69, -2.96, 16.72], [-0.67, 0.67, 18.64], [-0.0, 0.0, 7.17], [-2.16, 6.25, 8.56], [-0.0, 5.0, 10.55], [-2.16, 3.75, 12.18], [-2.16, 6.28, 13.65], [-0.59, 6.04, 16.88], [-0.53, 4.09, 18.73], [-0.53, 6.24, 31.28], [-15.13, 2.49, 30.15], [-1.96, 4.36, 30.16], [-18.57, 0.62, 30.17], [-0.54, 6.24, 28.99], [-16.33, 0.61, 28.96], [-13.95, 0.62, 28.95], [-17.68, 2.49, 28.66], [-2.86, 6.24, 28.66], [-15.14, -1.26, 27.84], [-0.54, 4.37, 27.72], [-17.47, 0.62, 26.96], [-12.8, 0.61, 26.96], [-18.8, 2.5, 26.6], [-1.74, 6.24, 26.59], [-15.14, 0.62, 26.56], [-13.76, 2.47, 25.53], [-16.52, 2.51, 25.53], [-0.53, 4.36, 25.35], [-15.14, 0.62, 24.23], [-1.9, 2.49, 24.08], [-18.64, -1.26, 24.08], [-0.52, 4.38, 23.03], [-16.37, -1.25, 23.03], [-13.91, -1.26, 23.03], [-17.66, 0.63, 22.67], [-2.87, 4.36, 22.66], [-15.14, 0.66, 21.84], [-0.53, 6.24, 21.56], [-17.43, 2.47, 20.89], [-12.85, 2.47, 20.89], [-18.81, 0.59, 20.67], [-1.69, 4.34, 20.7], [-15.14, -1.24, 20.64], [-13.7, 0.35, 19.3], [-16.59, 0.35, 19.29], [-10.27, 2.49, 31.28], [-5.4, 2.49, 30.15], [-11.7, 0.62, 30.16], [-8.84, 0.62, 30.17], [-10.27, 2.49, 28.99], [-6.59, 0.61, 28.96], [-4.21, 0.62, 28.95], [-7.94, 2.49, 28.66], [-12.6, 2.49, 28.66], [-5.4, 6.24, 27.84], [-10.27, 0.62, 27.72], [-7.74, 0.62, 26.96], [-3.07, 0.61, 26.96], [-9.06, 2.5, 26.6], [-11.48, 2.49, 26.59], [-5.41, 0.62, 26.56], [-4.03, 2.47, 25.53], [-6.78, 2.51, 25.53], [-10.27, 0.62, 25.35], [-5.4, 0.62, 24.27], [-11.64, -1.26, 24.08], [-8.9, -1.26, 24.08], [-10.28, 0.63, 23.03], [-6.63, -1.25, 23.03], [-4.17, 6.23, 23.02], [-7.94, 0.62, 22.66], [-12.62, 0.62, 22.67], [-5.41, 0.63, 21.92], [-10.28, 2.49, 21.56], [-7.68, 2.48, 20.92], [-3.13, 2.49, 20.93], [-9.12, 0.59, 20.7], [-11.47, 0.59, 20.67], [-5.41, 6.25, 20.67], [-4.08, 0.61, 19.46], [-6.82, 0.63, 19.41], [-0.53, 2.49, 31.28], [-15.13, -1.26, 30.15], [-1.96, 0.62, 30.16], [-18.57, -3.13, 30.17], [-0.54, 2.49, 28.99], [-16.33, -3.13, 28.96], [-13.95, 4.37, 28.95], [-17.68, -1.26, 28.66], [-2.86, 2.49, 28.66], [-15.14, 2.49, 27.84], [-0.54, 0.62, 27.72], [-17.47, -3.12, 26.96], [-12.8, 4.36, 26.96], [-18.8, -1.25, 26.6], [-1.74, 2.49, 26.59], [-15.14, 4.36, 26.56], [-13.76, -1.28, 25.53], [-16.52, -1.24, 25.53], [-0.53, 0.62, 25.35], [-15.14, 4.36, 24.27], [-1.91, 6.24, 24.08], [-18.64, 2.49, 24.08], [-0.54, 0.6, 23.02], [-16.37, 2.5, 23.0], [-13.91, 2.5, 23.0], [-17.69, -3.14, 22.65], [-2.88, 0.62, 22.66], [-15.14, 4.41, 21.94], [-0.56, 2.48, 21.64], [-17.44, -1.26, 21.01], [-12.84, -1.26, 21.01], [-18.86, -3.12, 20.65], [-1.73, 0.61, 20.67], [-15.14, 2.61, 20.66], [-13.72, 4.47, 19.48], [-16.56, -3.03, 19.48], [-10.27, -1.26, 31.28], [-5.4, 6.24, 30.15], [-11.7, 4.36, 30.16], [-8.84, 4.37, 30.17], [-10.27, -1.25, 28.99], [-6.59, 4.36, 28.96], [-4.21, 4.37, 28.95], [-7.94, -1.26, 28.66], [-12.6, -1.26, 28.66], [-5.4, 2.49, 27.84], [-10.27, 4.37, 27.72], [-7.74, 4.37, 26.96], [-3.07, 4.36, 26.96], [-9.06, -1.25, 26.6], [-11.48, -1.26, 26.59], [-5.41, 4.36, 26.56], [-4.03, 6.22, 25.53], [-6.78, -1.24, 25.53], [-10.27, 4.36, 25.35], [-5.41, 4.36, 24.27], [-11.63, 2.49, 24.08], [-8.9, 2.49, 24.08], [-10.26, 4.35, 23.02], [-6.63, 2.49, 23.02], [-4.17, 2.49, 23.03], [-7.93, 4.37, 22.66], [-12.59, 4.35, 22.65], [-5.39, 4.37, 21.92], [-10.25, -1.26, 21.64], [-7.67, -1.25, 20.93], [-3.13, 6.23, 20.92], [-9.08, 4.36, 20.67], [-11.42, 4.38, 20.65], [-5.39, 2.5, 20.67], [-3.99, 4.37, 19.41], [-6.73, 4.36, 19.46]], "largest_force_eV_per_A": 0.07}, "notes_on_the_results": {"warnings": ["The joined cell has rearranged, moving an atom of Se in Bi₃Se₄ by 2.3 Å, and another search could end elsewhere.", "The crystals have begun to react or mix, and the values include that. These atoms have lost at least half of their shortest bonds to their own crystal, and are bonded to the other: 2 Bi of Bi₃Se₄ (from Se to Al).", "Alone, the slab of Bi₃Se₄ has rearranged, moving an atom of Se by 2.4 Å, much as in the joined cell. Its bare levels are that slab's, and the work is measured against it.", "In the joined cell, through much of the slab of Bi₃Se₄, some distances between neighbours have changed by about 0.9 Å beyond any strain, so it may no longer have the structure that is named."]}, "run_times": ["structure search with the learned potential PET-MAD and D3 (207 atoms): 657 s on 16 vCPUs (AMD EPYC).", "r²SCAN+rVV10 relaxation of a slab in our DFT code, 7 runs (63 to 207 atoms): 77 to 977 s each on 16 vCPUs (AMD EPYC, Intel Xeon).", "r²SCAN+rVV10 single point of a slab in our DFT code, 7 runs (63 to 207 atoms): 148 to 1,237 s each on 16 vCPUs (AMD EPYC, Intel Xeon)."]}